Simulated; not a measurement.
{"formula": "Pr2ThS5", "space_group": "Pnma", "property": "elastic stiffness", "method": {"name": "r²SCAN, from the stresses under strains of about 1% with the atoms relaxed, at 0 K", "program": "our DFT code", "known_error": "In our tests of r²SCAN on semiconductors and insulators without moments, the bulk modulus was typically 6% from the measured one (167 crystals), and the shear modulus 4%, mostly too high (57)."}, "notes": ["The constants are the independent ones, in Voigt's notation, with x along a and y in the plane of a and b.", "The first three moduli are a polycrystal's, as Hill's means of Reuss's and Voigt's bounds, and they give the sound speeds and the Debye temperature. The hydrostatic bulk modulus is a single crystal's, in the limit of zero pressure. The minimum conductivity is Cahill's estimate of what vibrations alone would carry in the same solid fully disordered, at high temperature, and isn't the crystal's.", "An elastically stable crystal can still have unstable vibrations.", "With 4f held in the core, any softening from those electrons' order or their response to a strain is left out. In our tests on 19 such crystals of trivalent lanthanides, eight of them elements, the bulk modulus was typically 4% from the measured one.", "The values leave out spin–orbit coupling.", "The remaining notes are on the crystal's structure and ground state.", "Pr is calculated as trivalent, with its 4f electrons held in the core, so their moment and levels are left out. Its PAW file is pslibrary's, regenerated with an added f projector that was set by agreement with VASP.", "The gap in r²SCAN is typically 20 to 30% too narrow, by our tests.", "The ground state's values with spin–orbit coupling are our DFT code's without it, plus the changes that VASP finds in r²SCAN, since our DFT code can't add it with our PAW files that hold 4f electrons in the core."], "structure": {"cell": {"a": 12.16, "b": 8.294, "c": 7.618}, "sites": [["Pr", "8d", 0.1777, 0.0001, 0.0191], ["Th", "4c", 0.4913, 0.25, 0.0741], ["S", "4c", 0.2157, 0.25, 0.3005], ["S", "4c", 0.3138, 0.25, 0.8279], ["S", "4c", 0.4985, 0.25, 0.4566], ["S", "8d", 0.0996, 0.0415, 0.661]], "relaxed_in": "r²SCAN", "starting_structure": "a calculated one from the Materials Project"}, "values": {"bulk_modulus_GPa": 75.1, "shear_modulus_GPa": 40.0, "young_modulus_GPa": 102, "poisson_ratio": 0.27, "elastically_stable": true, "elastic_constants_GPa": {"C11": 106, "C12": 52.7, "C13": 46.8, "C22": 149, "C23": 51.8, "C33": 126, "C44": 44.5, "C55": 39.6, "C66": 41.0}, "density_g_per_cm3": 5.83, "hydrostatic_bulk_modulus_GPa": 74.2, "bulk_modulus_bounds_GPa": [74.2, 76.0], "shear_modulus_bounds_GPa": [39.7, 40.3], "universal_anisotropy_index": 0.1, "bulk_over_shear_modulus": 1.88, "young_moduli_along_x_y_z_GPa": [79.9, 115, 98.3], "linear_compressibilities_along_x_y_z_per_TPa": [5.93, 3.04, 4.5], "longitudinal_sound_speed_km_per_s": 4.69, "transverse_sound_speed_km_per_s": 2.62, "mean_sound_speed_km_per_s": 2.92, "debye_temperature_K": 301, "minimum_lattice_thermal_conductivity_W_per_m_K": 0.66}, "ground_state": {"method": "r²SCAN", "program": "our DFT code", "energy_above_hull_meV_per_atom": 0, "magnetic_order_without_4f_moments": "none"}, "run_times": {"this_property": ["Our DFT code, r²SCAN relaxation in a fixed cell for the elastic constants, 5 runs (32 atoms, 24 k-points): from 34 s to 51 s (both of those: 5 steps) on 16 vCPUs (AMD EPYC), summing to 3.5 min.", "Our DFT code, r²SCAN relaxation in a fixed cell for the elastic constants, 2 runs (32 atoms, 24 k-points): 47 s (3 steps) and 1.9 min (4 steps) on 4 vCPUs.", "Together these used 66 vCPU-minutes."]}}